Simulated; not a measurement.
{"formula": "RaPtPoO6", "space_group": "P312", "property": "refractive index and optical absorption", "method": {"name": "r²SCAN by independent particles, moved to HSE06's gap, without excitons, local fields, phonons or spin–orbit coupling", "program": "dft", "known_error": "In our tests on 54 crystals with direct gaps over 1.2 eV, it missed the refractive index measured below the gap by 3% on average, while Abbe numbers were about a quarter too high, and absorption near the edge was often only half the measured."}, "notes": ["If p, d or f levels of Pt and Po form a band edge, spin–orbit coupling mixes them, which can brighten a weak or forbidden transition, though not one that parity forbids.", "The onsets share the error of HSE06's gap. We have no test on such crystals, and in our tests on nine compounds of Pd, Pt or Ir without moments, none an oxide, fluoride or chloride, HSE06 missed the measured gap by 0.3 eV on average, either way.", "The remaining notes are on the crystal's structure and ground state.", "Nearly all the compounds of Po and Ra from which the hull is built are copies of like elements' compounds, so a missing competing phase is likelier than usual.", "In our tests on compounds of Rh, Ir, Pd, Pt or Au with oxygen or a halogen, the gap in r²SCAN was typically 30 to 50% narrower than HSE06's, which may itself be too wide."], "caution": "Some of these results are doubtful; see the notes after them.", "values": {"refractive_index_at_long_wavelengths": 2.24, "electronic_permittivity": 5.03, "refractive_index_at_589_nm": 2.48, "refractive_index_at_589_nm_by_polarisation": {"across c": 2.64, "along c": 2.12}, "birefringence_at_long_wavelengths": 0.302, "birefringence_at_589_nm": 0.522, "abbe_number": null, "onset_of_direct_absorption_at_1_per_μm_eV": 2.67, "onset_above_band_gap_eV": 0.39, "onset_of_direct_absorption_at_10_per_μm_eV": 2.68, "direct_absorption_at_589_nm_per_μm": 0, "efficiency_of_an_ideal_solar_cell_0.5_μm_thick_by_direct_absorption_percent": 7.6}, "structure": {"cell": {"a": 5.417, "c": 6.004}, "sites": [["Ra", "1a", 0, 0, 0], ["Pt", "1d", "1/3", "2/3", 0.5], ["Po", "1f", "2/3", "1/3", 0.5], ["O", "6l", 0.0129, 0.3781, 0.6868]], "relaxed_in": "r²SCAN", "starting_structure": "a guess, made by putting other elements into another crystal's structure, with its cell estimated from like compounds, by learned potentials and a fit to DFT's volumes"}, "ground_state": {"method": "r²SCAN", "program": "dft", "energy_above_hull_meV_per_atom": 0, "magnetic_order": "none"}, "notes_on_the_results": {"notes": ["Every transition is moved up by 1.04 eV, which makes the least direct gap 2.67 eV, as in HSE06. The band gap in HSE06 is 2.28 eV, and without phonons nothing is absorbed between the two.", "The transition across r²SCAN's least direct gap, at M, is weak: its Kane energy 2|p|²/m is 0.21 eV, as a mean over polarisations (0.31 across c and 0.00 along c). No transition at that point up to 3.0 eV higher has a mean Kane energy of 1 eV. But absorption is strong just above that gap, so the transition across the least direct gap doesn't describe the edge.", "Up to 10 eV, the mean ε₂, smoothed by 0.1 eV, has 5 peaks, of which the lowest in energy and the most prominent are 7.2 at 2.9 eV, 5.0 at 5.5 eV, 6.0 at 7.2 eV and 4.2 at 8.7 eV.", "The mean index rises by 0.4844 from 656 to 486 nm, for an Abbe number of 3.1, which doesn't count, since the crystal absorbs at or near those wavelengths.", "Sunlight (AM1.5G) offers 9.3 mA/cm² above the band gap of 2.28 eV, of which a film 500 nm thick on a mirror, with no reflection at its front, absorbs 4.2 by direct transitions. With only the radiative loss of a perfect absorber with that gap, a film's efficiency would be 7.6%. With so indirect a gap a real film also absorbs with a phonon's help, as silicon does, and could be far more efficient.", "Spin–orbit coupling, which is left out, narrows the least direct gap by 0.23 eV, and may move the onsets by as much."]}, "run_times": {"this_property": ["HSE06 single point with band energies (9 atoms, 5×5×5 k-mesh, bands at 4 k-points): 80 s on 16 vCPUs (Intel Xeon).", "r²SCAN single point with independent-particle optics, 2 runs (9 atoms, 5×5×5 k-mesh): 36 s (1 k-point for the optics, 25 empty bands) and 15 min (42 empty bands, k·p interpolation between the k-points) on 4 vCPUs (Intel Xeon).", "Together these used 83 vCPU-minutes."]}}